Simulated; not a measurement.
{"formula": "Cs2PbNpS4", "space_group": "P2/m", "property": "effective masses", "method": {"name": "r²SCAN+rVV10 without spin–orbit coupling or phonons, as the bare bands' conductivity masses, averaged over each edge's carriers at 300 K", "program": "The DFT code and BoltzTraP2 26.3.1", "known_error": "We have no test on magnets or on bands as narrow as its electrons', whose masses depend strongly on the functional, and whose real carriers often hop as small polarons."}, "notes": ["A carrier's mass is the harmonic mean over directions.", "The distance to the next band is the least at one k-point, among the states within 0.1 eV of the edge.", "The moments are held in their order, which a real crystal may have lost at 300 K. Another order, even of nearly the same energy, can halve or double a heavy mass.", "Values are capped at 50 mₑ. A heavier mass is only rough, and the interpolation's noise can make it far too light.", "In reality an actinide's 5f bands are much changed by spin–orbit coupling and by correlation, which are left out, so the figures for any edge that is made of them are only a rough guide.", "The remaining notes are on the crystal's structure and ground state.", "A partly filled 5f shell has several states in r²SCAN, and a calculation can end in one that is up to 0.1 eV per atom above the lowest, with another gap and another ranking of the magnetic orders.", "The ground state's moments on neptunium are the spins alone, without the orbital moments that spin–orbit coupling brings. The real moments on neptunium, and their order, may be quite different, or they may vanish.", "r²SCAN puts the filled 5f levels of neptunium too high and the empty ones too low, so the real gap may be much wider than r²SCAN's.", "r²SCAN+rVV10 can choose the wrong magnetic order, or give one to a crystal that really has none."], "caution": "Some of these results are doubtful; see the notes after them.", "values": {"electron_mass_mₑ": 12, "electron_masses_by_direction_mₑ": {"along b": 5.1, "along c": 18, "normal to the bc plane": "over 50"}, "electron_density_of_states_mass_mₑ": 11, "effective_density_of_conduction_states_at_300_K_per_cm3": 9e+20, "distance_to_the_next_conduction_band_of_its_spin_eV": 0.05, "hole_mass_mₑ": 0.85, "hole_masses_by_direction_mₑ": {"at 2° from a": 0.47, "along b": 1.1, "at 2° from the normal to the ab plane": 2.2}, "hole_density_of_states_mass_mₑ": 1.3, "effective_density_of_valence_states_at_300_K_per_cm3": 3.6e+19, "distance_to_the_next_valence_band_of_its_spin_eV": 0.2}, "structure": {"cell": {"a": 7.36, "b": 4.182, "c": 8.291, "beta": 106.47}, "sites": [["Cs", "1a", 0, 0, 0], ["Cs", "1e", 0.5, 0.5, 0], ["Pb", "1f", 0, 0.5, 0.5], ["Np", "1g", 0.5, 0, 0.5], ["S", "2m", 0.2594, 0, 0.6876], ["S", "2n", 0.2923, 0.5, 0.3165]], "relaxed_in": "r²SCAN+rVV10", "starting_structure": "a calculated one from the Alexandria database"}, "ground_state": {"method": "r²SCAN+rVV10", "program": "dft", "energy_above_hull_meV_per_atom": 0, "magnetic_order": "antiferromagnetic"}, "notes_on_the_results": {"notes": ["Electrons: 5.12 mₑ along b, 18.4 along c and 310 normal to the bc plane, with a harmonic mean of 11.9. Their density-of-states mass, with all bands and valleys, is 10.8 mₑ. At the edge's own wavevector, the next band of its spin lies 0.10 eV higher. Among the states within 0.1 eV of the edge, that vertical distance falls to about 0.05 eV.", "The gap of these bands, 1.00 eV, is well under HSE06's, 1.81, so their edges may be other states than the real ones, or have other shapes.", "The magnetic cell is twice as large as the crystal's primitive cell. That folds the bands, so the next band can be the same one, brought from another wavevector."]}, "run_times": {"this_property": ["r²SCAN+rVV10 single point with band energies, 7 runs (16 atoms, 80 k-points, spin-polarised): from 2.2 min (bands at 1 k-point) to 6.1 min (bands at 320 k-points) on 16 vCPUs (Intel Xeon), summing to 27 min.", "BoltzTraP2, band interpolation and Boltzmann transport (16 atoms, 12 bands, 555 irreducible k-points): 21 s on 4 vCPUs (AMD EPYC).", "Together these used 7.2 vCPU-hours."]}}